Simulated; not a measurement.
{"series": "Crystals of M(C15H23Si2)2 (C15H23Si2 is C[Si](C)(C)c1cc([Si](C)(C)C)[c-]2ccccc12)", "what_changes": "the metal M, or the crystal's form", "about": "These values are gathered from the members' own records, and the series may have further members that aren't given here. A pair of members is compared in the methods that have both. The methods disagree on it if two put it in opposite orders, each by more than any stated margin, and it's otherwise too close to tell if one is within that margin. Signs are counted likewise. A percentage is null where the mean size is within the margin. Agreement between methods doesn't show that they're right.", "quantities": [{"quantity": "the static energy of sublimation, in kJ/mol", "methods_and_checks": ["Plane-wave PAW DFT in VASP 6.6.1, at 520 eV, without spin–orbit coupling. rev-vdW-DF2 relaxed the crystal, with its cell and in its starting symmetry unless a mode at Γ proved clearly unstable, and the free molecule. r²SCAN-D4, r²SCAN+rVV10 and, in all but the dearest crystals, PBE0-D4 are single points on those structures. The compound is taken to stay this crystal and to evaporate whole: melting, other crystal forms, the loss of a ligand and decomposition weren't calculated, so a value doesn't show that it can be sublimed. In a check against measurements, rev-vdW-DF2 met our marks for enthalpies and temperatures, but missed our mark for changes between like compounds. They're mostly halides, carbonyls, cyclopentadienyls and β-diketonates, with no amide or alkoxide. Some vibrations, single points and gases' shapes were redone after its first scores. On 69 measured crystals the enthalpy's mean error was 13% in rev-vdW-DF2, 13% in r²SCAN-D4, 19% in r²SCAN+rVV10 and 11% in PBE0-D4, with biases of +8%, +3%, +17% and +3%. Part of that is the measurements', as two of one compound differ by 13% on average, in the 39 that have several. In rev-vdW-DF2 the change between 92 like pairs was off by 14 kJ/mol (81% of its mean size), with the right sign in 40 of the 53 changes of 10 kJ/mol or more. On 29, the kelvins at which a measured pressure is reached were off by 8%, 12%, 8% and 12%, in that order of methods, and the pressures by a mean 1.0, 1.6, 1.0 and 1.7 powers of ten. For the 16 metal-organics, hypothetical packings included, log10 of the calculated pressure over the measured one averaged +1.2, +1.9, +0.1 and +2.4, and 9 M(acac)3's entropies of sublimation were 12 to 20% too high, which r²SCAN+rVV10's high enthalpies offset. Hypothetical packings were off by 24% in 25 enthalpies and 15% in 6 temperatures, in rev-vdW-DF2. The worst temperature, ZrBr4's, was off by -44%."], "members": [{"member": "Fe(C15H23Si2)2 in P2_1/c, COD 4076300", "rev-vdW-DF2": 150.5, "r²SCAN-D4": 133.5, "r²SCAN+rVV10": 152.9, "PBE0-D4": 132.3}, {"member": "Co(C15H23Si2)2 in P2_1/c, COD 4333984", "rev-vdW-DF2": 160.3, "r²SCAN-D4": 142.2, "r²SCAN+rVV10": 163.0, "PBE0-D4": 140.7}], "agreement": {"margin": 2.0, "all methods": {"on_each_member's_sign": {"agree": 2, "disagree": 0}, "on_each_pair's_order": {"agree": 1, "disagree": 0}}, "r²SCAN-D4 against rev-vdW-DF2": {"on_each_member's_sign": {"agree": 2, "disagree": 0}, "on_each_pair's_order": {"agree": 1, "disagree": 0}, "mean_difference": -17.6, "mean_absolute_difference_as_percent_of_the_mean_size": 11.3, "mean_absolute_difference_in_changes_between_members_as_percent_of_their_mean_size": 11.2}, "r²SCAN+rVV10 against rev-vdW-DF2": {"on_each_member's_sign": {"agree": 2, "disagree": 0}, "on_each_pair's_order": {"agree": 1, "disagree": 0}, "mean_difference": 2.55, "mean_absolute_difference_as_percent_of_the_mean_size": 1.6, "mean_absolute_difference_in_changes_between_members_as_percent_of_their_mean_size": 3.1}, "PBE0-D4 against rev-vdW-DF2": {"on_each_member's_sign": {"agree": 2, "disagree": 0}, "on_each_pair's_order": {"agree": 1, "disagree": 0}, "mean_difference": -18.9, "mean_absolute_difference_as_percent_of_the_mean_size": 12.2, "mean_absolute_difference_in_changes_between_members_as_percent_of_their_mean_size": 14.3}}}]}